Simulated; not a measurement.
{"formula": "Bi3Se4", "space_group": "R-3m", "property": "core-level shift in X-ray photoemission", "of": {"line": "Se 3d", "reference": "2H-NbSe₂, in space group 194"}, "method": {"name": "r²SCAN without spin–orbit coupling, with a core electron lifted to the Fermi level on one atom in a supercell of 112 atoms, and the valence electrons relaxed (ΔSCF). Our own script subtracts the reference crystal's result", "program": "VASP 6.6.1", "known_error": "In our tests on 43 lines of metals it missed the measured shifts by 0.3 eV on average, and Pd's and Pt's in intermetallics were about 0.6 too high."}, "notes": ["The sites of Se are numbered as the structure lists them, and a value without a site is the mean over its atoms.", "A positive shift is a higher binding energy than the reference's. The initial-state part is from the level's depth in the ground state, and the screening part is positive where the hole is screened less well than in the reference. Satellites, vibrations and surfaces are left out.", "The level's depth is from the crystal's own cell, and the screening part from two runs of the supercell with the same settings, with the hole and without. There the hole's atom is a species of its own, and the others may have softer PAW files.", "The reference was calculated at its measured structure."], "values": {"binding_energy_from_the_fermi_level_eV": 54.15, "binding_energy_shift_eV": 1.05, "initial_state_part_eV": 1.25, "screening_part_eV": -0.2, "binding_energy_from_the_fermi_level_by_site_eV": {"Se1": 54.07, "Se2": 54.23}, "binding_energy_shift_by_site_eV": {"Se1": 0.97, "Se2": 1.13}, "initial_state_part_by_site_eV": {"Se1": 1.22, "Se2": 1.28}, "screening_part_by_site_eV": {"Se1": -0.24, "Se2": -0.15}, "counted_from": "the Fermi level", "reference_counted_from": "the Fermi level"}, "structure": {"cell": {"a": 4.324, "c": 37.704}, "sites": [["Bi", "3a", 0, 0, 0], ["Bi", "6c", 0, 0, 0.4281], ["Se", "6c", 0, 0, 0.1313], ["Se", "6c", 0, 0, 0.2905]], "relaxed_in": "r²SCAN+rVV10", "starting_structure": "a calculated one from the Materials Project"}, "ground_state": {"method": "r²SCAN+rVV10", "program": "our DFT code", "energy_above_hull_meV_per_atom": 76, "magnetic_order": "none"}, "run_times": {"this_property": ["VASP, r²SCAN ground state with its core levels, 2 runs: 40 s (7 atoms, 432 k-points) and 56 s (6 atoms, 784 k-points) on 16 vCPUs (AMD EPYC).", "VASP, r²SCAN ΔSCF core-level binding energy from a ground state and a core-hole run, 3 runs: from 7.8 min to 22 min (both of those: 112 atoms, 2×2×2 k-mesh) on 16 vCPUs, summing to 41 min.", "Together these used 11 vCPU-hours.", "Its runs, timed or not, include those on its reference."]}}